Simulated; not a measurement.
{"formula": "Ba3SrMo4O16", "space_group": "P1", "property": "electronic permittivity and Born charges", "method": {"name": "HSE06 perturbation theory, with the ions held, on the structure from r²SCAN", "program": "dft", "known_error": "In our tests of HSE06 on 19 crystals without moments, the electronic permittivity was typically 2% from the measured one, and at worst 35% too low."}, "notes": ["The indices and the reflectance, at normal incidence, hold well below the gap and above the vibrations, and the polarisability is by Clausius and Mossotti's relation. A single permittivity is a mean over directions, and the single index and the reflectance follow from the mean electronic permittivity. The principal indices are listed lowest first, and the birefringence is their spread.", "Tensors have x along a and y in the plane of a and b, and a Born tensor is that of the atom at its site's listed position, with a row for each direction of the field. An element's sites are numbered in the structure's order.", "The structure's stability wasn't tested in HSE06.", "The remaining notes are on the crystal's structure and ground state.", "In a wide-gap oxide of Ti, V, Nb, Ta, Mo or W, the gap in r²SCAN is typically 0 to 15% below the measured edge of absorption, by our tests."], "values": {"electronic_permittivity": 3.29, "refractive_index": 1.81, "principal_refractive_indices": [1.81, 1.815, 1.815], "birefringence": 0.005, "reflectance_below_the_gap": 0.084, "electronic_polarisability_Å3_per_formula_unit": 40.2, "electronic_permittivity_tensor": [[3.29, 0, 0], [0, 3.28, -0.01], [0, -0.01, 3.29]], "born_charges_e": [{"site": "Ba1", "mean": 3.04, "tensor": [[3.06, -0.05, 0.1], [0.01, 2.98, -0.06], [-0.11, -0.06, 3.08]]}, {"site": "Ba2", "mean": 3.02, "tensor": [[3.09, -0.04, 0.1], [0.07, 2.94, -0.05], [-0.09, -0.05, 3.02]]}, {"site": "Ba3", "mean": 3.03, "tensor": [[3.03, -0.07, 0.11], [0.06, 3.05, -0.02], [-0.11, -0.03, 3.03]]}, {"site": "Sr", "mean": 2.92, "tensor": [[2.99, -0.02, 0.08], [0.02, 2.8, -0.05], [-0.08, -0.05, 2.96]]}, {"site": "Mo1", "mean": 4.21, "tensor": [[4.15, -0.02, -0.21], [-0.1, 4.27, 0.02], [0.17, 0.02, 4.21]]}, {"site": "Mo2", "mean": 4.27, "tensor": [[4.24, 0.17, -0.14], [-0.06, 4.33, 0.07], [0.19, 0.08, 4.23]]}, {"site": "Mo3", "mean": 4.17, "tensor": [[4.06, -0.01, -0.08], [-0.02, 4.21, 0.09], [0.08, 0.06, 4.25]]}, {"site": "Mo4", "mean": 4.29, "tensor": [[4.31, 0.1, -0.14], [-0.07, 4.38, 0.03], [0.12, 0.05, 4.17]]}, {"site": "O1", "mean": -1.81, "tensor": [[-1.43, 0.76, -0.48], [0.77, -2.56, 0.81], [-0.54, 0.74, -1.45]]}, {"site": "O2", "mean": -1.8, "tensor": [[-1.33, 0.71, -0.46], [0.67, -2.67, 0.84], [-0.49, 0.78, -1.4]]}, {"site": "O3", "mean": -1.79, "tensor": [[-2.28, -1.12, 0.31], [-1.2, -2.01, 0.12], [0.26, 0.16, -1.09]]}, {"site": "O4", "mean": -1.82, "tensor": [[-2.16, -1.22, 0.35], [-1.23, -2.17, 0.14], [0.28, 0.17, -1.14]]}, {"site": "O5", "mean": -1.78, "tensor": [[-2.21, 0.49, 1.03], [0.52, -1.35, -0.39], [1.07, -0.47, -1.78]]}, {"site": "O6", "mean": -1.84, "tensor": [[-2.26, 0.58, 1.14], [0.61, -1.47, -0.42], [1.1, -0.46, -1.79]]}, {"site": "O7", "mean": -1.82, "tensor": [[-1.4, -0.14, -0.88], [-0.09, -1.18, -0.56], [-0.86, -0.48, -2.87]]}, {"site": "O8", "mean": -1.79, "tensor": [[-1.38, -0.13, -0.87], [-0.1, -1.16, -0.51], [-0.93, -0.46, -2.85]]}, {"site": "O9", "mean": -1.81, "tensor": [[-1.36, -0.08, -0.87], [-0.02, -1.14, -0.5], [-0.86, -0.47, -2.94]]}, {"site": "O10", "mean": -1.81, "tensor": [[-1.45, -0.14, -0.9], [-0.07, -1.2, -0.46], [-0.88, -0.43, -2.8]]}, {"site": "O11", "mean": -1.81, "tensor": [[-2.14, 0.59, 1.12], [0.64, -1.45, -0.48], [1.11, -0.5, -1.84]]}, {"site": "O12", "mean": -1.8, "tensor": [[-2.25, 0.52, 1.04], [0.6, -1.38, -0.46], [1.05, -0.5, -1.77]]}, {"site": "O13", "mean": -1.84, "tensor": [[-2.26, -1.23, 0.33], [-1.23, -2.09, 0.1], [0.31, 0.16, -1.15]]}, {"site": "O14", "mean": -1.79, "tensor": [[-2.2, -1.1, 0.34], [-1.14, -2.0, 0.12], [0.31, 0.19, -1.16]]}, {"site": "O15", "mean": -1.79, "tensor": [[-1.4, 0.73, -0.5], [0.67, -2.49, 0.77], [-0.55, 0.76, -1.46]]}, {"site": "O16", "mean": -1.83, "tensor": [[-1.41, 0.73, -0.51], [0.68, -2.63, 0.85], [-0.54, 0.79, -1.46]]}]}, "structure": {"cell": {"a": 5.561, "b": 7.418, "c": 10.814, "alpha": 72.61, "beta": 75.07, "gamma": 68}, "sites": [["Ba", "1a", 0, 0, 0], ["Ba", "1a", 0.0032, 0.5022, 0.4957], ["Ba", "1a", 0.7504, 0.6244, 0.8725], ["Sr", "1a", 0.7507, 0.1268, 0.3742], ["Mo", "1a", 0.2505, 0.3705, 0.1279], ["Mo", "1a", 0.2509, 0.8815, 0.6182], ["Mo", "1a", 0.5009, 0.755, 0.2526], ["Mo", "1a", 0.5023, 0.2474, 0.743], ["O", "1a", 0.0366, 0.1095, 0.5401], ["O", "1a", 0.0513, 0.6073, 0.0522], ["O", "1a", 0.081, 0.1981, 0.1547], ["O", "1a", 0.1098, 0.6926, 0.6445], ["O", "1a", 0.1848, 0.8163, 0.3503], ["O", "1a", 0.19, 0.3037, 0.8444], ["O", "1a", 0.2941, 0.8854, 0.774], ["O", "1a", 0.3152, 0.3676, 0.2806], ["O", "1a", 0.461, 0.7572, 0.0948], ["O", "1a", 0.4605, 0.2431, 0.5867], ["O", "1a", 0.5539, 0.3141, 0.0201], ["O", "1a", 0.5649, 0.8333, 0.5175], ["O", "1a", 0.6545, 0.4285, 0.7215], ["O", "1a", 0.6596, 0.9318, 0.2333], ["O", "1a", 0.6961, 0.5156, 0.3288], ["O", "1a", 0.7055, 0.0152, 0.8218]], "relaxed_in": "r²SCAN", "starting_structure": "a calculated one from the Materials Project"}, "ground_state": {"method": "r²SCAN", "program": "dft", "energy_above_hull_meV_per_atom": 5, "magnetic_order": "none"}, "run_times": {"this_property": ["HSE06 single point (24 atoms, 8 k-points): 26 s on 16 vCPUs (Intel Xeon).", "HSE06 DFPT permittivity and Born charges with their ground state (24 atoms, 8 k-points, further k-points of its own for the field's response): 3.5 min on 16 vCPUs (Intel Xeon).", "Together these used 63 vCPU-minutes."]}}